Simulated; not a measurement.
{"formula": "Tl2Cu(CO3)2", "space_group": "P2_1/c", "property": "orbital make-up of the electronic states", "method": {"name": "r²SCAN+U (U = 3 eV on Cu), with Löwdin's projections of the states", "program": "our DFT code", "known_error": "In our tests on eleven compounds of Cr to Ni, VASP's U, which acts on other orbitals than our DFT code's, gave the d states 1 to 9 points more of the valence edge, in one made the lowest empty state another band's, and moved the d states' centre up by up to 0.4 eV and the anion's p down by up to 0.6 in the five where those were compared, while another choice of orbitals often changes a share by 10 to 60% of itself."}, "notes": ["Our DFT code projects the states on free atoms' orbitals, made orthogonal by Löwdin's method, and our own script averages over energy, so counts and shares are approximate.", "A shell's centre is the mean energy of the middle 80% of its filled states, over all its element's atoms, and its marks are the means around their 10% and 90% points. Its count includes its share of the bonds, so a formally empty shell has one too.", "What a shell has below the lowest energy that is counted, as in the 2s bands of N, O and F, is left out, so its count can be short.", "Energies are from the valence-band top, and states are counted down to −12 eV, or −17 for Tl 6s. A shell may have gaps between its marks, so its centre is a mean and needn't be a level. Weight in a distant band can pull a mark far out, and the centre too.", "The U lowers the filled states of the shell that it acts on and raises the empty ones, so these figures depend on its size.", "The shares of the highest filled and the lowest empty state are means over any states that are degenerate with them. Those within 0.3 eV can differ, since a flatter band nearby can outweigh that state.", "The rest of the states lies in shells that aren't named, such as most elements' outer s, or in no orbital, as between the atoms. Most metals' empty p shells aren't projected on, so their neighbours' counts and shares take in part of that weight.", "These states are calculated without spin–orbit coupling, which would split Tl 6p.", "The remaining notes are on the crystal's structure and ground state.", "In our tests on ten oxides and oxychlorides of divalent Cu, the gap in r²SCAN with a U missed measured ones by 0.4 eV on average, and was from 1.0 too narrow to 0.4 too wide.", "r²SCAN+U can choose the wrong magnetic order, or give one to a crystal that really has none.", "Where Cu is beyond divalent, the gap and the moments can be false: r²SCAN with a U gave both to LaCuO₃, whose films are paramagnetic metals (Wang et al., arXiv:2504.07369, 2025)."], "caution": "The crystal's structure or ground state is in some doubt; see the notes after the results.", "structure": {"cell": {"a": 7.557, "b": 9.831, "c": 9.152, "beta": 111.19}, "sites": [["Tl", "4e", 0.1177, 0.2051, 0.0157], ["Tl", "4e", 0.2649, 0.6092, 0.353], ["Cu", "4e", 0.4607, 0.1084, 0.4213], ["C", "4e", 0.1387, 0.5488, 0.9075], ["C", "4e", 0.4784, 0.1177, 0.7491], ["O", "4e", 0.033, 0.0864, 0.65], ["O", "4e", 0.1891, 0.0664, 0.3635], ["O", "4e", 0.2622, 0.6262, 0.0086], ["O", "4e", 0.4382, 0.1727, 0.8584], ["O", "4e", 0.4592, 0.1861, 0.6231], ["O", "4e", 0.4627, 0.0072, 0.2357]], "relaxed_in": "r²SCAN+U (U = 3 eV on Cu)", "starting_structure": "a measured one from the Crystallography Open Database"}, "values": {"filled_shells": {"Tl 6s": {"electrons_per_atom": 1.8, "centre_eV": -3.01, "lower_mark_eV": -5.6, "upper_mark_eV": -0.6}, "Tl 6p": {"electrons_per_atom": 0.6, "centre_eV": -3.59, "lower_mark_eV": -8.0, "upper_mark_eV": -0.9}, "Cu 3d": {"electrons_per_atom": 9.2, "centre_eV": -3.56, "lower_mark_eV": -5.8, "upper_mark_eV": -1.7}, "C 2p": {"electrons_per_atom": 1.4, "centre_eV": -6.33, "lower_mark_eV": -7.5, "upper_mark_eV": -4.5}, "O 2p": {"electrons_per_atom": 4.8, "centre_eV": -3.61, "lower_mark_eV": -7.8, "upper_mark_eV": -0.8}}, "shares_within_0.3_eV_of_the_valence_band_top_percent": {"O 2p": 72, "Tl 6s": 12, "Cu 3d": 11, "Tl 6p": 3, "the rest": 2}, "shares_within_0.3_eV_of_the_conduction_band_bottom_percent": {"Cu 3d": 64, "O 2p": 29, "Tl 6p": 1, "C 2p": 1, "the rest": 5}, "shares_of_the_highest_filled_state_percent": {"O 2p": 66, "Tl 6s": 29, "Tl 6p": 3, "Cu 3d": 1, "the rest": 1}, "shares_of_the_lowest_empty_state_percent": {"Cu 3d": 63, "O 2p": 28, "Tl 6p": 3, "C 2p": 1, "the rest": 5}}, "ground_state": {"method": "r²SCAN+U", "program": "our DFT code", "energy_above_hull_meV_per_atom": 0, "magnetic_order": "antiferromagnetic"}, "notes_on_the_results": {"notes": ["The remaining notes are on the crystal's structure and ground state.", "The electrons with a U may settle in several states, and this is the lowest that a search found in this cell."]}, "run_times": {"this_property": ["Our DFT code, r²SCAN+U single point with density of states (44 atoms, 36 k-points, 336-point k-mesh for the density of states, spin-polarised): 9.6 min on 16 vCPUs (AMD EPYC)."]}}